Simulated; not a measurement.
{"formula": "Ba2PdPtSn4", "space_group": "Amm2", "property": "relaxed structure and formation energy", "method": {"name": "r²SCAN", "program": "dft", "known_error": "On alloys and other crystals with few anions or none in our tests, it missed measured formation enthalpies by 0.05 eV per atom and volumes by 1.5% on average. Its competing phases and elements may have used any of our builds. Put on one zero, their energies agreed within 0.13 meV per atom in nine of ten, but about one magnetic run in fifty ended in another state."}, "notes": ["A learned potential took the relaxation's first steps, and DFT finished it. No distortion of lower symmetry was looked for, except any that an order of spins or orbitals brings, so the crystal may be unstable against one.", "The values with spin–orbit coupling rest on a further run, with no atom moved. All the others leave it out.", "The hull is built from a list of measured and predicted phases of these elements, in the same method. Most of those were relaxed by a learned potential and then loosely by DFT, which in a few left the potential's cell as it was.", "In our tests the cohesive energies of 22 transition metals missed by 0.4 eV per atom on average, and a compound carries its elements' errors in proportion.", "The states at the Fermi level are averaged over about 0.1 eV.", "A label such as Ba1 counts that element's sites, in the structure's order.", "The formation energy is relative to bcc Ba, fcc Pd (ferromagnetic in r²SCAN, unlike the real metal; the moments lower that metal by about 10 meV per Pd atom), fcc Pt and grey Sn.", "Our list of phases has no other structure of this formula, so none was compared.", "r²SCAN puts grey tin, the reference for Sn, about 0.1 eV per atom too far below white tin, the metal (against the real difference in Mehl et al., arXiv:2010.07168). So a metal's formation energy can be about 0.1 eV too high for each Sn atom, as our fit to measured intermetallics also finds, with a wide scatter. That changes its energy above the hull only where elemental Sn is a competing phase."], "values": {"formation_energy_eV_per_atom": -0.782, "energy_above_hull_meV_per_atom": 2, "cohesive_energy_eV_per_atom": 4.14, "band_gap_eV": 0.0, "states_at_fermi_level_per_eV_per_atom": 0.35, "unenhanced_sommerfeld_coefficient_mJ_per_K2_per_mol_of_atoms": 0.83, "density_g_per_cm3": 7.88, "volume_Å3_per_atom": 27.69, "magnetic_order": "none", "formation_energy_with_spin_orbit_eV_per_atom": -0.773, "band_gap_with_spin_orbit_eV": 0.0, "states_at_fermi_level_with_spin_orbit_per_eV_per_atom": 0.36, "dimensions_of_bonding": 3, "is_polar": true, "nearest_neighbours_Å": {"Pd–Sn": 2.77, "Pt–Sn": 2.77, "Ba–Sn": 3.52}, "neighbours": {"Ba1": "10 Sn (4 at 3.53, 4 at 3.90 and 2 at 3.94 Å), 3 Pd (1 at 3.53 and 2 at 3.67 Å) and 2 Ba at 4.13 Å", "Ba2": "10 Sn (4 at 3.52 and 6 at 3.92 Å), 3 Pt (1 at 3.53 and 2 at 3.68 Å) and 2 Ba at 4.13 Å", "Pd": "6 Sn (4 at 2.77 and 2 at 2.78 Å) and 3 Ba (1 at 3.53 and 2 at 3.67 Å)", "Pt": "6 Sn (4 at 2.77 and 2 at 2.80 Å) and 3 Ba (1 at 3.53 and 2 at 3.68 Å)", "Sn1": "2 Pd at 2.77 Å, 1 Pt at 2.80 Å, 3 Sn (1 at 3.06 and 2 at 3.22 Å) and 5 Ba (2 at 3.52, 2 at 3.90 and 1 at 3.94 Å)", "Sn2": "2 Pt at 2.77 Å, 1 Pd at 2.78 Å, 3 Sn (1 at 3.06 and 2 at 3.22 Å) and 5 Ba (2 at 3.53 and 3 at 3.92 Å)"}, "lowest_mixture_of_other_formulas": [{"formula": "BaPdSn2", "space_group": "Cmcm", "share_of_atoms": 0.5, "formation_energy_eV_per_atom": -0.748, "structure_is_by_analogy": true}, {"formula": "BaPtSn3", "space_group": "I4mm", "share_of_atoms": 0.312, "formation_energy_eV_per_atom": -0.734, "structure_is_from": "the Materials Project"}, {"formula": "BaPtSn", "space_group": "P2_13", "share_of_atoms": 0.188, "formation_energy_eV_per_atom": -0.963, "structure_is_by_analogy": true}], "energy_above_that_mixture_meV_per_atom": 2}, "structure": {"cell": {"a": 7.758, "b": 4.414, "c": 12.939}, "sites": [["Ba", "2a", 0, 0, 0], ["Ba", "2b", 0.5, 0, 0.1094], ["Pd", "2a", 0, 0, 0.2731], ["Pt", "2b", 0.5, 0, 0.8366], ["Sn", "4c", 0.1969, 0, 0.719], ["Sn", "4c", 0.3028, 0, 0.3884]], "relaxed_in": "r²SCAN", "before_relaxation": {"source": "a calculated one from the Open Quantum Materials Database", "space_group": "Amm2", "cell": {"a": 7.806, "b": 4.505, "c": 12.628}, "sites": [["Ba", "2a", 0, 0, 0], ["Ba", "2b", 0.5, 0, 0.1163], ["Pd", "2a", 0, 0, 0.2731], ["Pt", "2b", 0.5, 0, 0.8439], ["Sn", "4c", 0.1975, 0, 0.7184], ["Sn", "4c", 0.3023, 0, 0.3959]]}}, "notes_on_the_results": {"notes": ["No moments survive from a start with parallel spins."]}, "run_times": {"relaxation_and_ground_state": ["The learned potential PET-MAD, first guess at the structure, which DFT may not use (8 atoms): 11 s on 4 vCPUs (AMD EPYC).", "r²SCAN single point, 4 runs (8 atoms): from 14 s (144 k-points, light settings) to 25 s (144 k-points, spin-polarised, light settings) on 4 vCPUs (AMD EPYC), summing to 86 s.", "r²SCAN relaxation (8 atoms, 162 k-points, 6 steps): 16 s on 16 vCPUs (AMD EPYC).", "r²SCAN single point with band energies (8 atoms, 225 k-points, bands at 190 k-points): 20 s on 16 vCPUs (AMD EPYC).", "r²SCAN single point with density of states (8 atoms, 96 k-points, 768-point k-mesh for the density of states): 17 s on 16 vCPUs (AMD EPYC).", "r²SCAN+SOC single point with density of states (8 atoms, 96 k-points, 768-point k-mesh for the density of states): 44 s on 16 vCPUs (AMD EPYC).", "Together these used 32 vCPU-minutes."]}}